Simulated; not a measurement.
{"formula": "Rb3AgS2", "space_group": "R-3c", "property": "relaxed structure and formation energy", "method": {"name": "r²SCAN+rVV10", "program": "dft"}, "notes": ["A learned potential took the relaxation's first steps, and DFT finished it. No distortion of lower symmetry was looked for, except any that an order of spins or orbitals brings, so the crystal may be unstable against one.", "The hull is built from a list of measured and predicted phases of these elements, in the same method. Most of those were relaxed by a learned potential and then loosely by DFT, which in a few left the potential's cell as it was.", "In our tests the cohesive energies of 22 transition metals missed by 0.4 eV per atom on average, and a compound carries its elements' errors in proportion.", "The formation energy is relative to bcc Rb, fcc Ag and orthorhombic S₈.", "r²SCAN+rVV10 puts Cu's and Ag's filled d levels too high, so such a compound's gap is typically 0.6 to 1.1 eV too narrow, and can close."], "values": {"formation_energy_eV_per_atom": -1.028, "energy_above_hull_meV_per_atom": 0, "cohesive_energy_eV_per_atom": 3.0, "band_gap_eV": 2.51, "gap_is_direct": true, "least_direct_gap_eV": 2.51, "density_g_per_cm3": 3.39, "volume_Å3_per_atom": 34.97, "magnetic_order": "none", "dimensions_of_bonding": 3, "is_polar": false, "nearest_neighbours_Å": {"Ag–S": 2.34, "Rb–S": 3.34}, "neighbours": {"Rb": "4 S (2 at 3.34 and 2 at 3.35 Å) [RbS₄, with angles of 84, 106, 107 and 127°]", "Ag": "2 S at 2.34 Å (180° apart)", "S": "1 Ag at 2.34 Å and 6 Rb (3 at 3.34 and 3 at 3.35 Å)"}, "shortest_distances_of_other_pairs_Å": {"Rb–Ag": 3.59}, "lowest_mixture_of_other_formulas": [{"formula": "Rb2S", "space_group": "Fm-3m", "share_of_atoms": 0.5, "formation_energy_eV_per_atom": -1.227, "structure_is_from": "the Materials Project"}, {"formula": "RbAgS", "space_group": "Cmcm", "share_of_atoms": 0.5, "formation_energy_eV_per_atom": -0.781, "structure_is_by_analogy": true}], "energy_above_that_mixture_meV_per_atom": -24}, "structure": {"cell": {"a": 8.912, "c": 18.302}, "sites": [["Rb", "18e", 0.2776, 0, 0.25], ["Ag", "6b", 0, 0, 0], ["S", "12c", 0, 0, 0.1277]], "relaxed_in": "r²SCAN+rVV10", "before_relaxation": {"source": "a guess, made by putting other elements into another crystal's structure, and relaxing or resizing it with learned potentials", "space_group": "R-3c", "cell": {"a": 9.014, "c": 18.288}, "sites": [["Rb", "18e", 0.2802, 0, 0.25], ["Ag", "6b", 0, 0, 0], ["S", "12c", 0, 0, 0.1282]]}}, "notes_on_the_results": {"notes": ["Another structure of this formula, one from Alexandria in space group I4_1/amd, lies 3 meV per atom above the crystal, which counts as a tie, and its volume is about 6% smaller.", "The relaxed crystal is itself among the listed phases, one built by analogy with a form of Rb₃AgSe₂.", "No moments survive from a start with parallel spins.", "The band gap is direct, at Γ."], "on_the_method": {"known_error": "On compounds with a large volume per atom in our tests, it missed measured formation enthalpies by 0.06 eV per atom and volumes by 1.7% on average. Its competing phases and elements may have used any of our builds. Put on one zero, their energies agreed within 0.13 meV per atom in nine of ten, but about one magnetic run in fifty ended in another state."}}, "run_times": {"relaxation_and_ground_state": ["The learned potential PET-MAD, first guess at the structure, which DFT may not use (12 atoms): 11 s on 4 vCPUs (AMD EPYC).", "r²SCAN+rVV10 single point, 2 runs (12 atoms): 11 s (3×3×3 k-mesh, spin-polarised) and 14 s (98 k-points) on 4 vCPUs (AMD EPYC).", "r²SCAN+rVV10 relaxation (12 atoms, 3×3×3 k-mesh, 5 steps): 13 s on 4 vCPUs (AMD EPYC).", "r²SCAN+rVV10 single point with band energies (12 atoms, 3×3×3 k-mesh, bands at 42 k-points): 7 s on 16 vCPUs (AMD EPYC).", "r²SCAN+rVV10 single point with band energies (12 atoms, 3×3×3 k-mesh, bands at 3 k-points): 8 s on 4 vCPUs (AMD EPYC).", "Together these used 5.7 vCPU-minutes."]}}